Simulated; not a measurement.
{"material": "amorphous Fe₅₈Nb₂₀Cr₁₁Sc₁₁", "nominal_atomic_percent": {"Cr": 11.0, "Fe": 58.0, "Nb": 20.0, "Sc": 11.0}, "how_its_cells_were_made": "The learned potential PET-OMat-S 1.0 cooled 4 melts of about 100 atoms (starting temperature 1700 to 1900 K) at 13 to 15 K/ps, with its pressure corrected to DFT's, to 45% of their starting temperature, and then to 300 K in a few ps. VASP, in r²SCAN at one k-point, with collinear spin from a ferromagnetic start, then relaxed each glass's atoms and volume at 0 K. So fast a quench leaves more disorder than a real glass has, and the composition may really crystallise or unmix.", "cell": "Number 2 of 4. One cell's values scatter about the glass's.", "atoms_in_the_cell": {"Cr": 11, "Fe": 59, "Nb": 21, "Sc": 11}, "structure": {"method": "A learned potential's quench, relaxed in r²SCAN by VASP.", "cubic_cell_side_angstrom": 11.376, "positions_angstrom": {"Cr": [[4.91, 0.63, 9.77], [3.1, 2.66, 11.26], [9.69, 2.72, 9.56], [6.78, 2.82, 5.25], [4.45, 3.0, 6.57], [5.41, 5.59, 6.25], [8.19, 5.09, 9.92], [4.37, 2.94, 9.19], [2.18, 2.79, 7.19], [0.23, 2.64, 8.52], [7.0, 10.02, 6.12]], "Fe": [[10.69, 4.21, 4.17], [2.79, 5.76, 3.11], [6.11, 1.59, 7.67], [9.69, 5.21, 7.93], [10.25, 9.34, 8.43], [3.54, 5.0, 7.91], [5.7, 9.64, 10.07], [1.28, 0.29, 2.53], [1.47, 4.28, 5.24], [5.44, 10.57, 7.81], [4.55, 6.89, 4.3], [7.02, 6.87, 4.02], [5.17, 1.94, 0.47], [2.15, 1.4, 9.31], [0.25, 1.91, 4.96], [8.63, 9.15, 4.25], [9.14, 2.39, 4.96], [7.85, 0.79, 6.35], [1.97, 3.98, 9.56], [4.96, 2.27, 3.67], [11.28, 7.17, 7.92], [6.16, 7.84, 6.06], [8.45, 2.86, 7.47], [2.05, 6.71, 9.14], [1.61, 9.65, 0.58], [7.36, 8.86, 8.43], [7.4, 0.49, 4.1], [9.07, 1.12, 0.05], [3.37, 1.47, 2.06], [1.7, 8.76, 7.9], [6.76, 0.15, 0.06], [9.33, 10.29, 6.65], [1.95, 0.58, 0.18], [3.71, 11.06, 3.61], [7.23, 6.45, 7.94], [1.74, 4.48, 0.69], [6.02, 4.3, 0.07], [8.01, 8.13, 1.91], [0.94, 5.01, 7.67], [10.71, 3.55, 6.5], [3.7, 0.76, 7.46], [5.7, 5.3, 9.32], [9.63, 6.91, 0.35], [9.18, 7.3, 9.33], [9.02, 3.68, 0.43], [6.08, 4.71, 3.77], [1.47, 10.7, 4.57], [8.51, 4.25, 3.33], [3.8, 4.33, 4.7], [5.72, 0.32, 2.39], [6.46, 3.96, 7.67], [10.06, 1.19, 7.19], [6.84, 7.32, 10.54], [10.96, 5.97, 5.86], [5.3, 0.52, 5.45], [0.66, 6.34, 3.71], [3.37, 8.29, 10.79], [10.89, 11.01, 0.79], [6.31, 9.36, 0.9]], "Nb": [[1.59, 3.24, 2.76], [8.28, 5.02, 5.75], [7.99, 0.07, 8.88], [10.15, 11.22, 4.57], [11.05, 0.06, 9.82], [9.52, 6.77, 3.7], [4.36, 4.19, 1.94], [4.06, 10.54, 0.84], [3.46, 9.83, 6.06], [10.75, 4.94, 1.75], [11.14, 5.31, 10.14], [7.56, 5.63, 1.51], [2.81, 10.3, 9.38], [8.73, 9.47, 10.87], [8.33, 10.77, 2.04], [3.72, 5.48, 10.66], [2.75, 1.53, 4.92], [0.2, 8.47, 10.33], [7.07, 2.5, 10.07], [0.23, 2.5, 0.02], [8.91, 7.69, 6.54]], "Sc": [[2.53, 8.64, 3.18], [10.17, 1.92, 2.49], [0.09, 8.67, 5.51], [1.54, 6.9, 0.9], [10.88, 8.95, 2.32], [4.97, 7.16, 1.54], [5.84, 9.34, 3.64], [0.98, 11.37, 7.08], [7.19, 2.47, 2.02], [4.63, 7.78, 8.34], [2.44, 6.73, 6.06]]}}, "density": {"method": "The volume that VASP's r²SCAN gave after the learned potential's quench.", "known_error": "Against 31 measured amorphous metals it was 3% high on average, and its root-mean-square error in a change was 9%.", "g_per_cm3": 7.12}}